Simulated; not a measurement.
{"formula": "NbRh3Sn2", "space_group": "Imma", "property": "relaxed structure and formation energy", "method": {"name": "r²SCAN", "program": "dft", "known_error": "On alloys and other crystals with few anions or none in our tests, it missed measured formation enthalpies by 0.05 eV per atom and volumes by 1.5% on average. Its competing phases and elements may have used any of our builds. Put on one zero, their energies agreed within 0.13 meV per atom in nine of ten, but about one magnetic run in fifty ended in another state."}, "notes": ["A learned potential took the relaxation's first steps, and DFT finished it. No distortion of lower symmetry was looked for, except any that an order of spins or orbitals brings, so the crystal may be unstable against one.", "The values with spin–orbit coupling rest on a further run, with no atom moved. All the others leave it out.", "The hull is built from a list of measured and predicted phases of these elements, in the same method. Most of those were relaxed by a learned potential and then loosely by DFT, which in a few left the potential's cell as it was.", "In our tests the cohesive energies of 22 transition metals missed by 0.4 eV per atom on average, and a compound carries its elements' errors in proportion.", "The states at the Fermi level are averaged over about 0.1 eV.", "A label such as Rh1 counts that element's sites, in the structure's order.", "The formation energy is relative to bcc Nb, fcc Rh and grey Sn.", "Our list of phases has no other structure of this formula, so none was compared.", "r²SCAN puts grey tin, the reference for Sn, about 0.1 eV per atom too far below white tin, the metal (against the real difference in Mehl et al., arXiv:2010.07168). So a metal's formation energy can be about 0.1 eV too high for each Sn atom, as our fit to measured intermetallics also finds, with a wide scatter. That changes its energy above the hull only where elemental Sn is a competing phase."], "structure": {"cell": {"a": 4.236, "b": 7.223, "c": 12.888}, "sites": [["Nb", "4e", 0, 0.25, 0.1837], ["Rh", "4a", 0, 0, 0], ["Rh", "8h", 0, 0.0236, 0.671], ["Sn", "4e", 0, 0.25, 0.4744], ["Sn", "4e", 0, 0.25, 0.8424]], "relaxed_in": "r²SCAN", "before_relaxation": {"source": "a calculated one from the Alexandria database", "space_group": "Imma", "cell": {"a": 4.267, "b": 7.284, "c": 13.03}, "sites": [["Nb", "4e", 0, 0.25, 0.1833], ["Rh", "4a", 0, 0, 0], ["Rh", "8h", 0, 0.0224, 0.6716], ["Sn", "4e", 0, 0.25, 0.474], ["Sn", "4e", 0, 0.25, 0.8427]]}}, "values": {"formation_energy_eV_per_atom": -0.418, "energy_above_hull_meV_per_atom": 121, "cohesive_energy_eV_per_atom": 5.3, "band_gap_eV": 0.0, "states_at_fermi_level_per_eV_per_atom": 0.38, "unenhanced_sommerfeld_coefficient_mJ_per_K2_per_mol_of_atoms": 0.9, "density_g_per_cm3": 10.77, "volume_Å3_per_atom": 16.43, "magnetic_order": "none", "formation_energy_with_spin_orbit_eV_per_atom": -0.413, "band_gap_with_spin_orbit_eV": 0.0, "states_at_fermi_level_with_spin_orbit_per_eV_per_atom": 0.38, "dimensions_of_bonding": 3, "is_polar": false, "nearest_neighbours_Å": {"Rh–Sn": 2.68, "Nb–Nb": 2.72}, "neighbours": {"Nb": "2 Nb at 2.72 Å, 8 Rh (2 at 2.72, 4 at 2.90 and 2 at 2.98 Å) and 2 Sn at 2.94 Å [cuboctahedron]", "Rh1": "6 Sn (2 at 2.72 and 4 at 2.80 Å), 2 Nb at 2.98 Å and 4 Rh at 3.06 Å [cuboctahedron]", "Rh2": "5 Sn at 2.68 to 3.02 Å, 3 Nb (1 at 2.72 and 2 at 2.90 Å) and 4 Rh (2 at 2.94 and 2 at 3.06 Å)", "Sn1": "8 Rh (2 at 2.72, 4 at 2.80 and 2 at 3.02 Å), 2 Nb at 2.94 Å and 2 Sn at 3.17 Å [cuboctahedron]", "Sn2": "8 Rh (4 at 2.68, 2 at 2.72 and 2 at 2.75 Å) and 4 Sn (2 at 3.17 and 2 at 3.19 Å)"}, "lowest_mixture_of_other_formulas": [{"formula": "RhSn", "space_group": "Pnma", "share_of_atoms": 0.444, "formation_energy_eV_per_atom": -0.488, "structure_is_by_analogy": true}, {"formula": "NbRhSn", "space_group": "F-43m", "share_of_atoms": 0.333, "formation_energy_eV_per_atom": -0.579}, {"formula": "NbRh3", "space_group": "P6_3/mmc", "share_of_atoms": 0.222, "formation_energy_eV_per_atom": -0.582, "structure_is_from": "the Materials Project"}], "energy_above_that_mixture_meV_per_atom": 121}, "notes_on_the_results": {"notes": ["The RhSn in the mixture lies 27 meV per atom below a measured form, which is in space group P2_13 (COD 1538742).", "No lower state came from starting with parallel or opposed spins."]}, "run_times": {"relaxation_and_ground_state": ["The learned potential PET-MAD, first guess at the structure, which DFT may not use (12 atoms): 14 s on 4 vCPUs (AMD EPYC).", "r²SCAN single point, 8 runs (12 atoms): from 14 s (192 k-points, light settings) to 57 s (192 k-points, spin-polarised, light settings) on 4 vCPUs (Intel Xeon), summing to 3.8 min.", "r²SCAN single point, 5 runs: from 10 s (12 atoms, 480 k-points) to 50 s (24 atoms, 96 k-points, spin-polarised, light settings) on 16 vCPUs, summing to 2.2 min.", "r²SCAN relaxation (12 atoms, 192 k-points, 6 steps): 10 s on 16 vCPUs (AMD EPYC).", "r²SCAN single point with band energies (12 atoms, 243 k-points, bands at 193 k-points): 25 s on 16 vCPUs (Intel Xeon).", "r²SCAN single point with density of states (12 atoms, 135 k-points, 1,080-point k-mesh for the density of states): 16 s on 16 vCPUs (Intel Xeon).", "r²SCAN+SOC single point with density of states (12 atoms, 135 k-points, 1,080-point k-mesh for the density of states): 48 s on 16 vCPUs (Intel Xeon).", "Together these used 79 vCPU-minutes."]}}